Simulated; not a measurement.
{"formula": "HgSe", "space_group": "P6_3/m", "property": "Bader charges", "method": {"name": "r²SCAN+rVV10, with Bader's analysis of the density", "program": "our DFT code", "known_error": "In our tests on over 100 crystals, our DFT code's and VASP's mean charges of an element differed by 0.01 e in the median, and by about 0.3 e at most, in perchlorates, where our DFT code's match a calculation with all the electrons."}, "notes": ["A Bader charge is not an oxidation state: in a salt it's usually smaller, and in an alloy it also counts how the atoms share the space.", "Our own script averages the atoms' charges, and gives any maximum of the density on a bond between two like atoms of a non-metal or metalloid to those atoms.", "Electrons between the atoms, as in an electride, count as an atom's unless the density has a maximum there.", "The values leave out spin–orbit coupling."], "caution": "The crystal's structure or ground state is in some doubt; see the notes after the results.", "structure": {"cell": {"a": 10.662, "c": 4.218}, "sites": [["Hg", "6h", 0.0578, 0.361, 0.25], ["Se", "6h", 0.1037, 0.6767, 0.25]], "relaxed_in": "r²SCAN+rVV10", "starting_structure": "a calculated one from the Alexandria database"}, "values": {"mean_charges_e": {"Hg": 0.41, "Se": -0.41}, "mean_basin_volumes_Å3": {"Hg": 29.1, "Se": 32.5}}, "ground_state": {"method": "r²SCAN+rVV10", "program": "our DFT code", "energy_above_hull_meV_per_atom": 121, "magnetic_order": "none"}, "notes_on_the_results": {"notes": ["The basins leave out 11% of the cell, where the density is under 0.001 electrons per bohr³.", "The remaining notes are on the crystal's structure and ground state.", "The crystal lies 121 meV per atom above another structure of this formula, one from the Materials Project in space group P3_221.", "Another structure of this formula, a measured one (COD 9000047) in space group F-43m, lies 96 meV per atom below the crystal.", "The ground state's bands, in r²SCAN+rVV10, touch or overlap only slightly, and that functional can close a real gap."]}, "run_times": {"this_property": ["Our DFT code, r²SCAN+rVV10 single point with Bader charges (12 atoms, 300 k-points): 17 s on 16 vCPUs (AMD EPYC)."]}}